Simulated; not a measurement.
{"formula": "V4Ga5Al", "space_group": "P4/m", "property": "relaxed structure and formation energy", "method": {"name": "r²SCAN", "program": "dft", "known_error": "On magnetic metals in our tests, it missed measured formation enthalpies by 0.08 eV per atom and volumes by 2% on average. Its competing phases and elements may have used any of our builds. Put on one zero, their energies agreed within 0.13 meV per atom in nine of ten, but about one magnetic run in fifty ended in another state."}, "notes": ["A learned potential took the relaxation's first steps, and DFT finished it. No distortion of lower symmetry was looked for, except any that an order of spins or orbitals brings, so the crystal may be unstable against one.", "The hull is built from a list of measured and predicted phases of these elements, in the same method. Most of those were relaxed by a learned potential and then loosely by DFT, which in a few left the potential's cell as it was.", "In our tests the cohesive energies of 22 transition metals missed by 0.4 eV per atom on average, and a compound carries its elements' errors in proportion.", "The states at the Fermi level are averaged over about 0.1 eV.", "A label such as Ga1 counts that element's sites, in the structure's order.", "The formation energy is relative to bcc V, α-Ga and fcc Al.", "Our list of phases has no other structure of this formula, so none was compared."], "caution": "Some of these results are doubtful; see the notes after them.", "values": {"formation_energy_eV_per_atom": -0.243, "energy_above_hull_meV_per_atom": 64, "cohesive_energy_eV_per_atom": 3.89, "band_gap_eV": 0.0, "states_at_fermi_level_per_eV_per_atom": 0.47, "unenhanced_sommerfeld_coefficient_mJ_per_K2_per_mol_of_atoms": 1.11, "density_g_per_cm3": 6.7, "volume_Å3_per_atom": 14.36, "magnetic_order": "antiferromagnetic", "kind_of_order_is_decided_in_this_method": true, "net_moment_μB_per_formula_unit": 0.0, "dimensions_of_bonding": 3, "is_polar": false, "nearest_neighbours_Å": {"Ga–Ga": 2.53, "V–Ga": 2.55, "Ga–Al": 2.59}, "neighbours": {"V": "7 Ga at 2.55 to 2.78 Å, 3 V (2 at 2.74 and 1 at 2.80 Å) and 2 Al at 2.80 Å [cuboctahedron]", "Ga1": "4 V at 2.55 Å and 8 Ga at 2.83 Å [cuboctahedron]", "Ga2": "5 Ga (1 at 2.53, 2 at 2.82 and 2 at 2.83 Å), 1 Al at 2.59 Å and 6 V (2 at 2.68, 2 at 2.74 and 2 at 2.78 Å) [cuboctahedron]", "Al": "4 Ga at 2.59 Å and 8 V at 2.80 Å [cuboctahedron]"}, "lowest_mixture_of_other_formulas": [{"formula": "VGa", "space_group": "P4/mmm", "share_of_atoms": 0.556, "formation_energy_eV_per_atom": -0.301, "structure_is_by_analogy": true}, {"formula": "V2Ga5", "space_group": "P4/mbm", "share_of_atoms": 0.311, "formation_energy_eV_per_atom": -0.305, "structure_is_from": "the Materials Project"}, {"formula": "VAl3", "space_group": "I4/mmm", "share_of_atoms": 0.133, "formation_energy_eV_per_atom": -0.336, "structure_is_from": "the Materials Project"}], "energy_above_that_mixture_meV_per_atom": 64}, "structure": {"cell": {"a": 5.972, "c": 4.026}, "sites": [["V", "4j", 0.1993, 0.3771, 0], ["Ga", "1a", 0, 0, 0], ["Ga", "4k", 0.1063, 0.6834, 0.5], ["Al", "1d", 0.5, 0.5, 0.5]], "relaxed_in": "r²SCAN", "before_relaxation": {"source": "a calculated one from the Open Quantum Materials Database", "space_group": "P4/m", "cell": {"a": 6.022, "c": 3.953}, "sites": [["V", "4j", 0.1996, 0.3777, 0], ["Ga", "1a", 0, 0, 0], ["Ga", "4k", 0.107, 0.6822, 0.5], ["Al", "1d", 0.5, 0.5, 0.5]]}}, "notes_on_the_results": {"notes": ["Only some starts reach its moments, and DFT often gives such a metal moments that the real one lacks, so this one's may not be real."]}, "run_times": {"relaxation_and_ground_state": ["The learned potential PET-OMat, first guess at the structure, which DFT may not use (10 atoms): 8 s on 4 vCPUs (AMD EPYC).", "r²SCAN single point, 8 runs (10 atoms): from 14 s (216 k-points, light settings) to 36 s (648 k-points) on 4 vCPUs (Intel Xeon), summing to 3.5 min.", "r²SCAN single point, 19 runs (spin-polarised): from 5 s to 27 s (both of those: 20 atoms, 108 k-points, light settings) on 16 vCPUs, summing to 3.9 min.", "r²SCAN relaxation, 5 runs (spin-polarised): from 12 s (10 atoms, 300 k-points, 7 steps) to 44 s (20 atoms, 160 k-points, 6 steps) on 16 vCPUs, summing to 1.9 min.", "r²SCAN single point with band energies (20 atoms, 300 k-points, bands at 122 k-points, spin-polarised): 60 s on 16 vCPUs (Intel Xeon).", "Together these used 2.1 vCPU-hours."]}}